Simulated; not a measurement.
{"formula": "Ca2MnPt4Si3", "space_group": "P-4m2", "property": "plasma frequency and Fermi velocity", "method": {"name": "r²SCAN", "program": "The DFT code and BoltzTraP2 26.3.1", "known_error": "In our tests on 28 metals, its plasma frequencies missed the measured ones by 13% in the median and were mostly too high, most of all in the magnets Fe and FeSn, at 1.7 and 2.6 times the measured."}, "notes": ["BoltzTraP2 interpolated the bands from 161 irreducible k-points. The sums over the Fermi surface are at 300 K, without spin–orbit coupling. The plasma frequency is Drude's, unscreened. All electrons are taken to have one mean free path λ, which isn't calculated. Correlations that make electrons heavier are left out.", "These are the figures of the magnetic order that is given, and can change much with that order.", "The remaining notes are on the crystal's structure and ground state.", "r²SCAN can give a metal moments that are too large, or that the real one lacks, and can choose the wrong order."], "structure": {"cell": {"a": 4.209, "c": 10.006}, "sites": [["Ca", "2g", 0, 0.5, 0.2509], ["Mn", "1a", 0, 0, 0], ["Pt", "1c", 0.5, 0.5, 0.5], ["Pt", "1d", 0, 0, 0.5], ["Pt", "2g", 0, 0.5, 0.8633], ["Si", "1b", 0.5, 0.5, 0], ["Si", "2g", 0, 0.5, 0.628]], "relaxed_in": "r²SCAN", "starting_structure": "a calculated one from the Alexandria database"}, "values": {"plasma_frequency_eV": 3.32, "rms_fermi_velocity_1e5_m_per_s": 4.33, "resistivity_times_mean_free_path_1e-16_ohm_m2": 20.0, "lowest_plasma_frequency_eV": 1.44, "highest_plasma_frequency_eV": 3.94, "resistivity_times_mean_free_path_along_best_axis_1e-16_ohm_m2": 14.4, "resistivity_times_mean_free_path_along_worst_axis_1e-16_ohm_m2": 91.0}, "ground_state": {"method": "r²SCAN", "program": "dft", "energy_above_hull_meV_per_atom": 1, "magnetic_order": "antiferromagnetic"}, "notes_on_the_results": {"notes": ["The plasma frequency is 3.94 eV in the ab plane and 1.44 along c, with a root mean square of 3.32. On their own k-mesh, these sums have 0.40 states per eV and atom at the Fermi level.", "The resistivity times λ is 14.4 × 10⁻¹⁶ Ω m² in the ab plane and 91.0 along c, with a harmonic mean of 20.0."]}, "run_times": {"this_property": ["r²SCAN single point with band energies, 5 runs (20 atoms, 243 k-points, spin-polarised): from 46 s (bands at 30 k-points) to 3.4 min (bands at 320 k-points) on 16 vCPUs (AMD EPYC), summing to 10 min.", "BoltzTraP2, band interpolation and Boltzmann transport, 3 runs (20 atoms, 18 bands): from 4 s (30 irreducible k-points) to 7 s (161 irreducible k-points) on 4 vCPUs (Intel Xeon), summing to 16 s.", "Together these used 2.7 vCPU-hours."]}}